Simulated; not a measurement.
{"formula": "CoNi2PdAl4", "space_group": "R-3m", "property": "electric field gradients and quadrupole couplings", "method": {"name": "r²SCAN", "program": "our DFT code", "known_error": "In our tests on 74 crystals, none a known magnet or with a U, 83 quadrupole couplings lay typically 10% from the measured ones, but small ones can be far off, and in four salts with nearly degenerate d orbitals Fe's Mössbauer splittings were mostly 1.6 to 3 times too large."}, "notes": ["The gradients are for atoms at rest. Vzz is the tensor's principal value of largest size. A coupling is the size of eQVzz/h, for the isotope's tabulated quadrupole moment Q (Stone, IAEA, INDC(NDS)-0833, 2021). A site's number counts its element's sites in the structure's order.", "The gradient at Ni is less sure than the known error says. In our repeats of gradients over 0.3 × 10²¹ V/m² that passed our other checks, our DFT code's and VASP's sizes differed by over a quarter at 17 of 48 sites of Ni and 12 of 44 of Ir, against 4% of all others.", "The gradients are those of the magnetic state, whose order, uneven filling of the orbitals or slight distortion can give a site a gradient or an asymmetry that the structure's symmetry forbids. Where it makes a site's atoms differ, the largest is given. An NQR line leaves out the hyperfine field of that order, which would split it.", "The remaining notes are on the crystal's structure and ground state.", "r²SCAN puts the magnetic metals Cr, Fe and Co too low in energy beside many of their compounds, so one that has been made can seem unstable, most of all where that element is among its competing phases.", "r²SCAN can give a metal moments that are too large, or that the real one lacks, and can choose the wrong order."], "caution": "Some of these results are doubtful; see the notes after them.", "structure": {"cell": {"a": 4.116, "c": 20.277}, "sites": [["Co", "3a", 0, 0, 0], ["Ni", "6c", 0, 0, 0.252], ["Pd", "3b", 0, 0, 0.5], ["Al", "6c", 0, 0, 0.1209], ["Al", "6c", 0, 0, 0.3722]], "relaxed_in": "r²SCAN", "starting_structure": "a calculated one from the Alexandria database"}, "values": {"sites": {"Co": {"Vzz_1e21_V_per_m2": -0.42, "asymmetry": 0.0, "isotope": "59Co", "quadrupole_coupling_size_MHz": 4.31, "highest_NQR_line_MHz": 0.924}, "Ni": {"Vzz_1e21_V_per_m2": 0.29, "asymmetry": 0.0, "isotope": "61Ni", "quadrupole_coupling_size_MHz": 1.13, "highest_NQR_line_MHz": 0.567}, "Pd": {"Vzz_1e21_V_per_m2": null}, "Al1": {"Vzz_1e21_V_per_m2": -0.16, "asymmetry": 0.0, "Vzz_axis": "along c (along its bonds to Co and Ni)", "isotope": "27Al", "quadrupole_coupling_size_MHz": 0.555, "highest_NQR_line_MHz": 0.167}, "Al2": {"Vzz_1e21_V_per_m2": 0.24, "asymmetry": 0.0, "Vzz_axis": "along c (along its bonds to Ni and Pd)", "isotope": "27Al", "quadrupole_coupling_size_MHz": 0.863, "highest_NQR_line_MHz": 0.259}}}, "ground_state": {"method": "r²SCAN", "program": "our DFT code", "energy_above_hull_meV_per_atom": 45, "magnetic_order": "antiferromagnetic"}, "notes_on_the_results": {"notes": ["In 10²¹ V/m², Vzz comes out as −0.06 (asymmetry 0.00) at Pd. That isn't given as a value, since it changes much with the k-points.", "By Löwdin's projections, Al1's p orbital along the axis of Vzz holds 0.82 electrons, and the two across it 0.80 each on average; Al2's p orbital along the axis of Vzz holds 0.80 electrons, and the two across it 0.82 each on average. These counts move charge from anions to cations, so they compare only between sites with like neighbours, and to about 0.03 electron. In our tests an imbalance of under 0.2 electron followed the gradient poorly.", "At Co and Ni, a coarser mesh of k-points may change the gradient by up to a quarter, or by 0.04 × 10²¹ V/m² where it is small."]}, "run_times": {"this_property": ["Our DFT code, r²SCAN single point with electric field gradients, 2 runs (16 atoms, spin-polarised): 15 s (432 k-points) and 27 s (1,024 k-points) on 16 vCPUs (AMD EPYC).", "Our DFT code, r²SCAN single point (16 atoms, 432 k-points, spin-polarised): 24 s on 16 vCPUs (AMD EPYC).", "Together these used 18 vCPU-minutes."]}}